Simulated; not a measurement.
{"material": "AlN with Ca on 16.7% of the cation sites and Ti on 16.7% of the cation sites, as a (0001) film at -2% biaxial strain", "wanted": "its permittivity, stiffness and piezoelectric constants", "series": ["AlN with 8 X on cation sites and 8 Ti on cation sites, in a cell of 48 formula units, as a film at -2% strain: the element X changes", "AlN with n Ca on cation sites and n Ti on cation sites, in a cell of 48 formula units, as a film at -2% strain: the number n changes", "AlN with 8 Ca on cation sites and 8 Ti on cation sites, in a cell of 48 formula units, as a film: the strain changes", "AlN with 8 Ca on cation sites and 8 X on cation sites, in a cell of 48 formula units, as a film at -2% strain: the element X changes"], "method": "Plane-wave PAW DFT in our DFT code, at 0 K, in a neutral periodic cell of 48 formula units, Al32Ca8Ti8N48, with a smooth cutoff centred at 570 eV (510 in HSE06). Structures were searched with the learned potential PET-MAD, and relaxed on the forces of r²SCAN+rVV10. The cations are in one fixed quasi-random arrangement. The film is a bulk cell with no surfaces, whose plane is held at this strain from the same composition's stress-free wurtzite phase (positive is tensile). Its height is free. Values in r²SCAN, PBEsol and LDA are each relaxed again in that functional, on its own lattice. Gaps are between the last filled and the first empty level on four k-points that include Γ, after a search for lower electronic states, and HSE06's are on the r²SCAN+rVV10 structures. Optical permittivities and Born charges are by perturbation theory, on k-points that our DFT code refines. The ions' harmonic response, the stiffness and the Berry phases are by finite differences on the k-point (¼, ¼, ¼).", "definitions": "Permittivities are relative and at fixed strain, stiffnesses are at fixed field, and piezoelectric constants are the proper ones. All are those of one domain, with no part from moving walls, hopping defects or a change of phase. Axis 3 is c, from a cation to the anion that it bonds along c, and the tensors are averaged about it. d33f = e33/C33 and e31f = e31 − e33·C13/C33 are a clamped film's, kt² = e33²/(e33² + ε₀·ε33·C33), and the sound speed is the longitudinal one at open circuit. Stiffnesses are the slopes of the stress in the strained state, and C13 is that of σ3. The effective polar frequency is that at which one vibration with all the Born charges' strength would give the ions' part of the permittivity. The shifts are means along axis 3, for a field or a strain along it, and linearity is tested only there. Coordinations are Hoppe's effective ones.", "known_errors": ["Mean errors of r²SCAN+rVV10 against measurements at room temperature, with marks that were set beforehand: undoped wurtzites' stiffness, 5% on 15 values (mark 10%); undoped wurtzites' piezoelectric constants, 17% on 6 values (mark 20%); undoped wurtzites' static permittivity, 8% on 5 values (mark 15%); AlScN's stiffness, 5% on 14 values (mark 10%) and 8% on 6 changes with doping (mark 50%); AlScN's piezoelectric constants e, 10% on 11 values (mark 20%) and 22% on 2 changes with doping (mark 50%); AlScN's piezoelectric constants d, 13% on 7 values (mark 30%); d33 in wurtzite alloys other than AlScN, 57% on 4 values (mark 30%), which misses; their gain in d33, 37% on 6 changes with doping (mark 50%); AlN alloys' coupling, 36% on 7 values (mark 30%) and 65% on 2 changes with doping (mark 50%), which misses; AlN alloys' sound speed, 6% on 5 values (mark 7%) and 20% on 3 changes with doping (mark 50%); AlN alloys' static permittivity, 19% on 8 values (mark 20%); wurtzites' optical permittivity, 12% on 11 values (mark 10%) and 37% on 5 changes with doping (mark 50%), which misses.", "For AlN and its alloys alone, the sizes were off by these amounts: static permittivity −35 to +15% (9 values); constants e −13 to +24% (14 values); constants d −22 to +28% (9 values); coupling −4 to +94% (7 values); stiffness −16 to +14% (19 values); optical permittivity −6 to −3% (3 values).", "Most alloys' measured values are films' or resonators', and laboratories differ by up to about half, so that error may not all be the method's. Strained films, GaN's piezoelectric constants and hosts other than AlN, GaN and ZnO weren't checked against measurements.", "Against denser k-meshes, in three alloys, the semilocal permittivities, stiffnesses and e33 moved by 0.2% at most, and the shears' e by under 2%.", "In 8 polar cells VASP, along our DFT code's patterns of shifts, differed on average by 12.6% in the ions' part of ε33, 1.2% in e33 and 0.3% in C33.", "In 12 nitride alloys, the standard deviation between two or three quasi-random arrangements was 0 to 8% in e33, 1 to 12% in d33f and 0 to 5% in ε33."], "phases": {"wurtzite": {"static_permittivity_33": {"r²SCAN+rVV10": 12.16, "r²SCAN": 12.35, "PBEsol": 12.97, "LDA": 12.62}, "static_permittivity_11": {"r²SCAN+rVV10": 9.92, "r²SCAN": 9.94, "PBEsol": 10.62, "LDA": 10.45}, "optical_permittivity_33": {"r²SCAN+rVV10": 5.35, "r²SCAN": 5.32, "PBEsol": 5.88, "LDA": 5.84}, "optical_permittivity_11": {"r²SCAN+rVV10": 5.15, "r²SCAN": 5.13, "PBEsol": 5.65, "LDA": 5.61}, "e33_C_per_m2": {"r²SCAN+rVV10": 1.13, "r²SCAN": 1.04, "PBEsol": 1.21, "LDA": 1.33}, "e31_C_per_m2": {"r²SCAN+rVV10": -0.71, "r²SCAN": -0.71, "PBEsol": -0.72, "LDA": -0.73}, "e15_C_per_m2": {"r²SCAN+rVV10": -0.43, "r²SCAN": -0.41, "PBEsol": -0.45, "LDA": -0.47}, "d33f_pm_per_V": {"r²SCAN+rVV10": 3.99, "r²SCAN": 3.68, "PBEsol": 4.62, "LDA": 4.84}, "e31f_C_per_m2": {"r²SCAN+rVV10": -1.19, "r²SCAN": -1.14, "PBEsol": -1.26, "LDA": -1.35}, "thickness_coupling_kt2_percent": {"r²SCAN+rVV10": 4.0, "r²SCAN": 3.4, "PBEsol": 4.7, "LDA": 5.4}, "C33_GPa": {"r²SCAN+rVV10": 283, "r²SCAN": 281, "PBEsol": 263, "LDA": 274}, "C11_GPa": {"r²SCAN+rVV10": 306, "r²SCAN": 305, "PBEsol": 287, "LDA": 300}, "C12_GPa": {"r²SCAN+rVV10": 149, "r²SCAN": 146, "PBEsol": 144, "LDA": 152}, "C13_GPa": {"r²SCAN+rVV10": 121, "r²SCAN": 118, "PBEsol": 119, "LDA": 128}, "C44_GPa": {"r²SCAN+rVV10": 74, "r²SCAN": 75, "PBEsol": 68, "LDA": 71}, "sound_speed_along_c_km_per_s": {"r²SCAN+rVV10": 9.31, "r²SCAN": 9.28, "PBEsol": 9.02, "LDA": 9.12}, "gap_eV": {"r²SCAN+rVV10": 1.6, "r²SCAN": 1.6, "PBEsol": 1.35, "LDA": 1.33, "HSE06": 2.46}, "lattice_constants_A": {"r²SCAN+rVV10": [3.185, 5.191], "r²SCAN": [3.189, 5.201], "PBEsol": [3.19, 5.189], "LDA": [3.164, 5.142]}, "what_explains_them_in_r²SCAN+rVV10": {"c_over_a": 1.63, "mean_u": 0.3799, "least_and_most_buckling_of_a_column_A": [0.24, 0.78], "volume_per_cation_site_A3": 22.8, "density_g_per_cm3": 3.398, "by_element": {"Al": {"coordination": 3.9, "bond_A": 1.888, "bader_charge_e": 2.49, "born_charge_11_33_e": [2.66, 2.76], "shift_against_N_pm_per_MV_per_cm": 0.27, "shift_against_N_pm_per_percent_of_strain": 0.58}, "Ca": {"coordination": 4.0, "bond_A": 2.252, "bader_charge_e": 1.42, "born_charge_11_33_e": [2.24, 2.28], "shift_against_N_pm_per_MV_per_cm": 0.37, "shift_against_N_pm_per_percent_of_strain": 2.19}, "Ti": {"coordination": 3.9, "bond_A": 1.912, "bader_charge_e": 2.01, "born_charge_11_33_e": [3.4, 3.54], "shift_against_N_pm_per_MV_per_cm": 0.3, "shift_against_N_pm_per_percent_of_strain": 1.24}, "N": {"coordination": 3.5, "bond_A": 1.903, "bader_charge_e": -2.23, "born_charge_11_33_e": [-2.71, -2.81]}}, "mean_stress_in_the_plane_GPa": -6.7, "effective_polar_frequency_11_33_per_cm": [598, 518], "ions'_part_of_the_permittivity_33": {"linear": 6.81, "between fields of ±1 MV/cm": 6.81}, "with_the_ions_clamped": {"e33_C_per_m2": -0.69, "C33_GPa": 405}, "ions'_part_of_e33_C_per_m2": {"linear": 1.82, "between strains of ±0.5%": 1.81}}}}, "changes": {"from": "AlN with Ca on 16.7% of the cation sites and Ti on 16.7% of the cation sites, as a (0001) film at 0% biaxial strain", "the wurtzite phase's static permittivity along c": {"r²SCAN+rVV10": -0.52, "r²SCAN": -0.6, "PBEsol": -0.58, "LDA": -0.53, "methods_agree_on_the_sign": "yes"}, "the wurtzite phase's e33, in C/m²": {"r²SCAN+rVV10": -0.36, "r²SCAN": -0.33, "PBEsol": -0.41, "LDA": -0.42, "methods_agree_on_the_sign": "yes"}, "the wurtzite phase's d33 with its plane clamped, in pm/V": {"r²SCAN+rVV10": -2.13, "r²SCAN": -1.99, "PBEsol": -2.66, "LDA": -2.75, "methods_agree_on_the_sign": "yes"}, "the wurtzite phase's thickness coupling kt², in %": {"r²SCAN+rVV10": -3.5, "r²SCAN": -3.0, "PBEsol": -4.2, "LDA": -4.8, "methods_agree_on_the_sign": "yes"}, "the wurtzite phase's C33, in GPa": {"r²SCAN+rVV10": 40, "r²SCAN": 39, "PBEsol": 41, "LDA": 44, "methods_agree_on_the_sign": "yes"}}, "r²SCAN+rVV10_structure_of_the_wurtzite_phase": {"cell_A": [[9.555, 0.0, 0.0], [0.0, 11.033, 0.0], [0.0, 0.0, 10.382]], "fractional_positions": {"Al": "0.9971 0.0055 0.9972; 0.1686 0.2451 0.0025; 0.0018 0.1568 0.2471; 0.9947 0.0051 0.5014; 0.1611 0.2569 0.5045; 0.9981 0.1706 0.7474; 0.1609 0.4181 0.7408; 0.9864 0.6695 0.2615; 0.1587 0.9206 0.2544; 0.9934 0.5002 0.5118; 0.9919 0.6666 0.7404; 0.1530 0.9140 0.7472; 0.3307 0.1619 0.2555; 0.5053 0.4117 0.2567; 0.5059 0.2536 0.4928; 0.3309 0.4980 0.0184; 0.5058 0.7344 0.0002; 0.5099 0.9205 0.2626; 0.5137 0.7510 0.4967; 0.5155 0.9027 0.7430; 0.8380 0.2499 0.9903; 0.6699 0.1620 0.2578; 0.6718 0.0012 0.5015; 0.8359 0.2462 0.5001; 0.6713 0.1706 0.7367; 0.8366 0.4148 0.7424; 0.6648 0.4932 0.0016; 0.8311 0.9218 0.2628; 0.6751 0.4986 0.5000; 0.8300 0.7559 0.5082; 0.6731 0.6633 0.7416; 0.8385 0.9266 0.7430", "Ca": "0.1626 0.4052 0.2519; 0.3395 0.9858 0.9926; 0.3352 0.9999 0.4959; 0.3356 0.1589 0.7415; 0.5089 0.4191 0.7566; 0.3358 0.6956 0.7640; 0.6627 0.0091 0.9912; 0.8187 0.7595 0.9848", "Ti": "0.9979 0.4975 0.9912; 0.1525 0.7463 0.0127; 0.1551 0.7502 0.4934; 0.5041 0.2554 0.0119; 0.3369 0.6718 0.2390; 0.3313 0.5012 0.5023; 0.8329 0.4117 0.2473; 0.6709 0.6661 0.2554", "N": "0.9940 0.9952 0.1869; 0.1647 0.2184 0.1788; 0.0003 0.1682 0.4334; 0.1582 0.4264 0.4630; 0.0043 0.0098 0.6822; 0.1431 0.2621 0.6834; 0.0051 0.1715 0.9356; 0.1702 0.4155 0.9496; 0.9750 0.5153 0.1781; 0.1507 0.7497 0.2040; 0.9857 0.6598 0.4432; 0.1342 0.9063 0.4319; 0.9972 0.5022 0.6950; 0.1332 0.7590 0.6697; 0.0149 0.6525 0.9233; 0.1389 0.8961 0.9355; 0.3351 0.9911 0.2264; 0.5049 0.2463 0.2048; 0.3282 0.2005 0.4330; 0.5113 0.4221 0.4392; 0.3330 0.9560 0.7162; 0.5227 0.2424 0.6638; 0.3423 0.1880 0.9565; 0.4930 0.4205 0.9798; 0.3544 0.5081 0.2027; 0.5108 0.7541 0.1903; 0.3388 0.6745 0.4323; 0.5302 0.9046 0.4367; 0.3133 0.5039 0.6769; 0.5318 0.7486 0.6681; 0.3248 0.6654 0.9942; 0.5166 0.8740 0.9186; 0.6704 0.0017 0.2102; 0.8360 0.2468 0.1821; 0.6743 0.1675 0.4373; 0.8391 0.4127 0.4341; 0.6712 0.0035 0.6868; 0.8379 0.2519 0.6840; 0.6676 0.2019 0.9205; 0.8313 0.4160 0.9346; 0.6688 0.4953 0.1909; 0.8287 0.7554 0.2127; 0.6751 0.6619 0.4371; 0.8362 0.9187 0.4478; 0.6993 0.5097 0.6731; 0.8342 0.7559 0.6947; 0.6402 0.6373 0.9225; 0.8532 0.9406 0.9151"}}, "run_times": ["one phase's search with PET-MAD, and its r²SCAN+rVV10 relaxations in our DFT code, 2 runs (96 atoms): 181 to 259 s each on 8 vCPUs (AMD EPYC).", "one phase's r²SCAN+rVV10 relaxations in our DFT code as a clamped film, with starts and steps from PET-MAD (96 atoms): 276 s on 8 vCPUs (Intel Xeon).", "r²SCAN+rVV10 relaxations and responses to fields and strains, for 1 phase, in our DFT code (96 atoms): 1,051 s on 16 vCPUs (Intel Xeon 6975P-C).", "the phases relaxed again in r²SCAN, in our DFT code, with steps from PET-MAD (96 atoms): 71 s on 8 vCPUs (AMD EPYC).", "r²SCAN relaxations and responses to fields and strains, for 1 phase, in our DFT code (96 atoms): 501 s on 16 vCPUs (AMD EPYC).", "the phases relaxed again in PBEsol, in our DFT code, with steps from PET-MAD (96 atoms): 84 s on 8 vCPUs (Intel Xeon).", "PBEsol relaxations and responses to fields and strains, for 1 phase, in our DFT code (96 atoms): 328 s on 16 vCPUs (AMD EPYC 9R45).", "the phases relaxed again in LDA, in our DFT code, with steps from PET-MAD (96 atoms): 56 s on 8 vCPUs (AMD EPYC).", "LDA relaxations and responses to fields and strains, for 1 phase, in our DFT code (96 atoms): 446 s on 16 vCPUs (AMD EPYC 9755).", "HSE06 single points in our DFT code, with a search for lower electronic states (96 atoms): 191 s on 16 vCPUs (Intel Xeon)."]}